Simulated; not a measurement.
{"step": "Hf(NH)Cl4* → Hf(NH)Cl3* + Cl*", "face": "HfN(100)", "about": "Part of a network of reactions for the thermal atomic layer deposition of HfN on itself. The slab was cut from the crystal at rev-vdW-DF2's lattice (a = 4.529 Å), and is 6.9 Å thick, with its lowest 50% of atoms held and Hf and N outermost. In rev-vdW-DF2 it had the lowest surface energy of 6 endings with the film's own formula, of 6 low-index faces that aren't polar, each in its smallest cell. In rev-vdW-DF2's tests of this slab with Cl, CO and an adatom, a finer k-mesh than the energies' moved an energy of adsorption by up to 0.02 eV (1.1%), a wider cell (where the site was the same) by 0.01 eV (0.6%), and more held layers by 0.07 eV (3.0%), where the percentages are of those energies' mean size. Its low work function can bring the program's warning of density in the vacuum, but 7.5 Å more vacuum moved the energies of NH₃, NH₂ and Br by at most 0.001 eV (0.1% of their binding). Vibrations are taken on a rigid slab, so by the reduced mass the stretch of a bond to one of its N, other than H's, can be a quarter or more too low.", "method": "Plane-wave PAW DFT in our DFT code. rev-vdW-DF2 made the structures and vibrations, from starts that learned potentials proposed, and r²SCAN+rVV10, optB88-vdW and RPBE are single points on those structures. optB88-vdW is close kin to rev-vdW-DF2, so their agreement shows little, and RPBE has no dispersion, so it binds large fragments too weakly. A star marks what is adsorbed. Each fragment is alone in its cell on a clean face, where a film that grows is crowded and rough. Energies are electronic, with no zero-point energy unless they say so. The slab is Hf40N40, with its lowest 40 atoms held, in a cell of 1.03 nm² by 25 Å, with a dipole correction. Its k-mesh is 2×2 shifted for structures and 3×3 for energies, which are extrapolated from a Gaussian smearing of 0.2 eV. Each energy had a search for lower electronic states. rev-vdW-DF2's also tested for a magnet, and the other methods have spin only where it found one. Wavenumbers are with the slab held still, so by the reduced mass the stretch of a bond to one of its atoms is too low, by up to about half where that atom is much the lighter. Reactants and products are each at their lowest found, and apart, from runs that aren't among those timed here. Atoms count as bonded within 1.22 times the sum of their covalent radii plus 0.1 Å, and hollows of different stacking aren't told apart.", "search": "The learned potential PET-MAD began 18 scans and 40 guesses with the bonds half made, and refined the lowest, which it also tried at 24 other places. Another learned potential climbed from 32 copies of the lowest tops. DFT tried 3 of the lowest paths, and a lower one may exist. Moves between sites and conformers are taken to be faster than the step. One calculator jumped between all these structures, which is the likely cause of any warning on its trajectory's energy.", "known_errors": ["Against 15 barriers of small molecules on Ru, Rh, Ir and NiAl, derived from measurements (three are those of functionals that match molecular beams, one of them RPBE), the mean absolute error was 0.41 eV (46% of the mean size) in rev-vdW-DF2, 0.50 (55%) in r²SCAN+rVV10, 0.35 (39%) in optB88-vdW and 0.16 (18%) in RPBE. On average rev-vdW-DF2 put the 7 from the gas 0.56 eV (77%) too low, the 5 splittings on the surface 0.29 eV (31%) too low and the 3 recombinations 0.28 eV (22%) too high. In rev-vdW-DF2, 29 differences between them of over 0.2 eV (0.87 on average) were 58% off, and 86% had the right sign. So rev-vdW-DF2 missed our pass mark (0.2 eV and 25%, with differences under 50% off and 85% right in sign). RPBE met it. Trends between faces are barely tested. No measured case had a halogen, a precursor or a large ligand, or was on Mo or a silicide.", "In all 26 whole reactions that were checked against tabulated enthalpies (of metal halides, carbonyls and RuO₄), all four methods put the way from the gaseous precursor to the film too far uphill, by a mean 1.6 to 1.9 eV a molecule (47% to 57% of the mean size). Their spread doesn't show this error, and how it's shared among the steps is unknown.", "A random 162 steps were searched again on PET-MAD alone, about three times as hard and from another seed. In rev-vdW-DF2 its top was over 0.1 eV lower (about 14% of a typical barrier) in 24, and that much higher in 11. Only 10 of the lower ones were converged saddles that lead to the products, and those were at most 0.5 eV lower.", "As a test of the program alone, VASP made r²SCAN+rVV10 single points on the same structures for 1099 steps of smaller fragments without spin. Its barriers differed from our DFT code's by a mean 0.004 eV (0.6% of their mean size), and by at most 0.03."], "outcome": "The top is a saddle that was converged on DFT's forces, with a negative curvature along its mode. DFT relaxations from its two sides gave the structures before and after it. Those could stop at 0.05 eV/Å, so either may be a shelf and no true minimum.", "top_above_the_reactants_eV": {"rev-vdW-DF2": 0.53, "r²SCAN+rVV10": 0.59, "optB88-vdW": 0.53, "RPBE": 0.51, "range": "0.08 eV, 15% of their mean size (0.06 eV without RPBE)"}, "reaction_energy_eV": {"rev-vdW-DF2": -0.47, "r²SCAN+rVV10": -0.52, "optB88-vdW": -0.47, "RPBE": -0.41, "range": "0.11 eV, 24% of their mean size (0.05 eV without RPBE)", "signs": "agree"}, "rates": {"about": "By transition-state theory, at kT/h over the highest in free energy of the top and the two sides, with no tunnelling, diffusion or count of equivalent paths. Where two fragments meet, a constant is per site, and is to be multiplied by both coverages. The adsorbate's atoms vibrate harmonically on a rigid slab, with imaginary modes and those under 50 cm⁻¹ raised to that, which understates the entropy of what is loosely bound.", "°C": [200, 300, 400], "forward": {"rev-vdW-DF2_zero_point_change_to_the_top_eV": -0.01, "rev-vdW-DF2_prefactor_over_the_top_at_300_°C_per_s": "4.1e+12", "log10_rate_constant_per_s": {"rev-vdW-DF2": [7.0, 8.0, 8.7], "r²SCAN+rVV10": [6.4, 7.5, 8.3], "optB88-vdW": [7.1, 8.1, 8.7], "RPBE": [7.2, 8.2, 8.8], "range": [0.8, 0.7, 0.5], "range_without_RPBE": [0.7, 0.6, 0.4]}}, "backward": {"rev-vdW-DF2_zero_point_change_to_the_top_eV": 0.0, "rev-vdW-DF2_prefactor_over_the_top_at_300_°C_per_s": "3.7e+12", "log10_rate_constant_per_s": {"rev-vdW-DF2": [1.9, 3.7, 5.0], "r²SCAN+rVV10": [0.7, 2.8, 4.3], "optB88-vdW": [1.9, 3.8, 5.1], "RPBE": [2.7, 4.5, 5.7], "range": [2.0, 1.7, 1.4], "range_without_RPBE": [1.2, 1.0, 0.8]}}}, "in_rev-vdW-DF2": {"apart": {"Hf(NH)Cl4*": "Hf to 4 Hf and 1 N; Cl to 1 Hf (×3); N to 1 Hf", "Hf(NH)Cl3*": "Hf to 4 Hf and 1 N; Cl to 1 Hf (×3); N to 1 Hf", "Cl*": "Cl to 1 Hf"}, "along_the_path": {"before": {"eV_against_the_top_on_the_structures_mesh": -0.55, "parting_Hf1–Cl5_Å": 2.71, "bonded": "Hf to 4 Hf and 1 N; Cl to 1 Hf (×3); N to 1 Hf"}, "top": {"eV_against_the_top_on_the_structures_mesh": 0.0, "parting_Hf1–Cl5_Å": 4.17, "bonded": "Hf to 4 Hf and 1 N; Cl to 1 Hf (×2); Cl to 2 Hf; N to 1 Hf"}, "after": {"eV_against_the_top_on_the_structures_mesh": -0.12, "parting_Hf1–Cl5_Å": 5.19, "bonded": "Hf to 4 Hf and 1 N; Cl to 1 Hf (×3); N to 1 Hf"}}, "at_the_top": {"bonds_to_the_slab_Å": {"Hf1–N(s)": [2.26], "Hf1–Hf(s)": [3.16, 3.36, 3.38, 3.5], "Cl3–Hf(s)": [2.55], "Cl4–Hf(s)": [2.56], "Cl5–Hf(s)": [2.54, 3.08], "N6–Hf(s)": [2.09]}, "own_bonds_Å": {"Hf1–Cl2": 2.38, "Hf1–Cl3": 2.54, "Hf1–Cl4": 2.55, "Hf1–N6": 1.98, "N6–H7": 1.02}, "bader_charge_e": -1.63, "bader_charges_e": {"Hf1": 2.12, "Cl2": -0.64, "Cl3": -0.69, "Cl4": -0.69, "Cl5": -0.7, "N6": -1.41, "H7": 0.37}, "work_function_eV": {"clean": 2.87, "with_it": 4.79}, "d_band_centre_of_the_bonded_atoms_when_clean_eV": 1.44, "largest_move_of_a_slab_atom_Å": 0.25, "wavenumbers_cm-1": "17i 34 58 74 84 104 106 115 124 220 226 228 244 258 261 336 444 500 625 669 3430", "structure_Å": "Hf1 0.00 0.00 2.42; Cl2 -0.30 -0.60 4.70; Cl3 -2.36 0.95 2.50; Cl4 2.15 -1.36 2.52; Cl5 -3.04 -2.86 2.31; N6 0.90 1.75 2.19; H7 1.20 2.36 2.96; Hf(s) -2.11 0.88 -0.04; Hf(s) -1.13 -2.23 -0.03; Hf(s) 0.99 1.90 0.10; Hf(s) 2.01 -1.19 -0.03; N(s) -0.05 -0.15 0.17; Hf(s) -4.09 -3.18 0.01"}}, "run_times": ["a search for a fragment's poses with the learned potential PET-MAD (87 atoms): 410 s on 16 vCPUs (AMD EPYC).", "a search for a step's saddles with the learned potential PET-MAD (87 atoms): 643 s on 16 vCPUs (AMD EPYC).", "rev-vdW-DF2 search for a saddle and its ends in our DFT code, with the learned potential PET-MAD choosing the steps, 2 runs (87 atoms): 1,034 to 1,255 s each on 16 vCPUs (AMD EPYC, Intel Xeon).", "rev-vdW-DF2 relaxation of a slab in our DFT code (80 atoms): 41 s on 16 vCPUs (AMD EPYC).", "rev-vdW-DF2 single point on a slab in our DFT code, with a search for lower electronic states, 3 runs (80 to 87 atoms): 50 to 641 s each on 16 vCPUs (AMD EPYC, Intel Xeon).", "r²SCAN+rVV10 single point on a slab in our DFT code, with a search for lower electronic states, 2 runs (80 to 87 atoms): 185 to 528 s each on 16 vCPUs (AMD EPYC, Intel Xeon).", "optB88-vdW single point on a slab in our DFT code, with a search for lower electronic states, 2 runs (80 to 87 atoms): 68 to 103 s each on 16 vCPUs (AMD EPYC, Intel Xeon).", "RPBE single point on a slab in our DFT code, with a search for lower electronic states, 2 runs (80 to 87 atoms): 60 to 120 s each on 16 vCPUs (AMD EPYC, Intel Xeon).", "searches for saddles and their ends with a learned potential, and not DFT (87 atoms): 25 s on one shared H100.", "rev-vdW-DF2 force constants of an adsorbate by finite differences in our DFT code, 2 runs (87 atoms): 595 to 631 s each on 16 vCPUs (Intel Xeon)."]}